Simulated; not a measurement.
{"formula": "Rb3(AsF6)Cl2", "space_group": "C2/m", "property": "spin–orbit splittings at the band edges", "method": {"name": "r²SCAN with spin–orbit coupling", "program": "dft", "known_error": "In our tests on 11 semiconductors with no atom heavier than tellurium, r²SCAN's split-off energies were typically 5% under the measured ones (in Carrier and Wei, arXiv:cond-mat/0403409), while its gaps are usually too narrow, and its spin splittings have had only one test against measurement (Sakano et al., arXiv:1205.3005)."}, "notes": ["The bands, and so the gap, were made self-consistent with spin–orbit coupling, with no atom moved.", "The crystal has an inversion, which with time reversal keeps every level twofold, so no band's spins are split.", "The remaining notes are on the crystal's structure and ground state.", "The gap of a halide in r²SCAN is typically 25 to 35% too narrow, by our tests."], "structure": {"cell": {"a": 15.625, "b": 7.737, "c": 4.877, "beta": 89.96}, "sites": [["Rb", "2a", 0, 0, 0], ["Rb", "4f", 0.25, 0.25, 0.5], ["As", "2d", 0, 0.5, 0.5], ["Cl", "4i", 0.1977, 0, 0.9956], ["F", "4i", 0.4005, 0, 0.3385], ["F", "8j", 0.0368, 0.3392, 0.279]], "relaxed_in": "r²SCAN", "starting_structure": "a calculated one from the Alexandria database"}, "values": {"r²SCAN_gap_without_the_coupling_eV": 4.04, "r²SCAN_gap_with_the_coupling_eV": 4.03, "valence_top_at": "Γ", "conduction_bottom_at": "Γ", "valence_spin_splitting_meV": 0, "valence_spin_splitting_coefficient_α_eV_Å": 0, "conduction_spin_splitting_meV": 0, "conduction_spin_splitting_coefficient_α_eV_Å": 0}, "ground_state": {"method": "r²SCAN", "program": "dft", "energy_above_hull_meV_per_atom": 62, "magnetic_order": "none"}, "notes_on_the_results": {"notes": ["Without the coupling, the valence edge at Γ has three levels within 248 meV. With it, the second pair of levels there lies 177 meV lower than the first, and the third 281 meV lower. The closest fit to one threefold level has a split-off energy of 104 meV. That doesn't count as a value, since unrelated levels can fit an energy so far under their spread by chance.", "Without the coupling, the conduction edge isn't a threefold level that lies clear of the other bands, so it gets no split-off energy."]}, "run_times": {"this_property": ["r²SCAN+SOC single point with band energies (12 atoms, 36 k-points, with a search for the band edges over many further k-points): 44 s on 16 vCPUs (Intel Xeon)."]}}